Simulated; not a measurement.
{"formula": "Pb2MnSnBr8", "space_group": "P2/m", "property": "altermagnetism and spin splitting", "method": {"name": "r²SCAN+U+rVV10 (U = 1.7 eV on Mn)", "program": "dft", "known_error": "Its classing of a given order agreed with a second analysis for all 137 antiferromagnets in our tests, so it is as sure as the calculated order and structure."}, "notes": ["In the calculated order, spins are opposed in all of the Mn–Mn pairs at 6.59 Å and in none at 6.98 Å. The real crystal's pattern can be another.", "The values leave out spin–orbit coupling.", "The remaining notes are on the crystal's structure and ground state.", "In our tests on five chlorides and bromides, the gap in r²SCAN with a U was up to 1.5 eV too narrow.", "With spin–orbit coupling a gap in r²SCAN+U+rVV10 is usually too narrow, so it needn't be nearer the real one than the gap without.", "r²SCAN+U+rVV10 can choose the wrong magnetic order, or give one to a crystal that really has none."], "values": {"is_altermagnet": false, "largest_spin_moment_within_a_sphere_μB": 4.57}, "structure": {"cell": {"a": 6.593, "b": 8.618, "c": 6.978, "beta": 90.33}, "sites": [["Pb", "2i", 0, 0.2392, 0], ["Mn", "1g", 0.5, 0, 0.5], ["Sn", "1h", 0.5, 0.5, 0.5], ["Br", "2m", 0.2775, 0, 0.8265], ["Br", "2n", 0.2549, 0.5, 0.8504], ["Br", "4o", 0.2614, 0.2284, 0.3592]], "relaxed_in": "r²SCAN+U+rVV10 (U = 1.7 eV on Mn)", "starting_structure": "a calculated one from the Alexandria database"}, "ground_state": {"method": "r²SCAN+U+rVV10", "program": "dft", "energy_above_hull_meV_per_atom": 56, "magnetic_order": "antiferromagnetic"}, "notes_on_the_results": {"notes": ["It isn't an altermagnet, since a translation takes one spin's atoms to the other's, which makes the two spins' bands the same at every k-point. None of the orders that were searched is one."]}}